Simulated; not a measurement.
{"formula": "C8H16N6NiO4", "space_group": "P2_1/c", "property": "effective masses", "method": {"name": "r²SCAN+rVV10 without spin–orbit coupling or phonons, as the bare bands' conductivity masses, averaged over each edge's carriers at 300 K", "program": "The DFT code and BoltzTraP2 26.3.1"}, "notes": ["A carrier's mass is the harmonic mean over directions.", "The distance to the next band is the least at one k-point, among the states within 0.1 eV of the edge.", "A density-of-states mass gives the effective density of states at 300 K, and can lie under the conductivity mass where a band isn't parabolic.", "Values are capped at 50 mₑ. A heavier mass is only rough, and the interpolation's noise can make it far too light.", "Coordinates of k are in the reciprocal axes of the conventional cell.", "The remaining notes are on the crystal's structure and ground state.", "In a crystal of molecules, the gap in r²SCAN+rVV10 was typically 35 to 45% narrower than by G₀W₀ in our tests."], "caution": "Some of these results are doubtful; see the notes after them.", "values": {"electron_mass_mₑ": "over 50", "electron_masses_by_direction_mₑ": {"at 2° from c": 37, "along b": "over 50", "at 2° from the normal to the bc plane": "over 50"}, "electron_density_of_states_mass_mₑ": 21, "effective_density_of_conduction_states_at_300_K_per_cm3": 2.4e+21, "conduction_bottom_at": "near k = (0.5, 0.23, 0)", "distance_to_the_next_conduction_band_eV": 0.0, "hole_mass_mₑ": "over 50", "hole_masses_by_direction_mₑ": {"along b": 24, "at 4° from the normal to the bc plane": "over 50", "at 4° from c": "over 50"}, "hole_density_of_states_mass_mₑ": 21, "effective_density_of_valence_states_at_300_K_per_cm3": 2.5e+21, "valence_top_at": "zone-boundary point k = (0.5, 0, 0)", "distance_to_the_next_valence_band_eV": 0.0}, "structure": {"cell": {"a": 9.629, "b": 5.939, "c": 13.593, "beta": 130.28}, "sites": [["Ni", "2a", 0, 0, 0], ["C", "4e", 0.1495, 0.1369, 0.6775], ["C", "4e", 0.2382, 0.1429, 0.5573], ["C", "4e", 0.2709, 0.6705, 0.3236], ["C", "4e", 0.4663, 0.6247, 0.1223], ["O", "4e", 0.1588, 0.0285, 0.7696], ["O", "4e", 0.3441, 0.0506, 0.5353], ["N", "4e", 0.0533, 0.1776, 0.1325], ["N", "4e", 0.144, 0.1804, 0.987], ["N", "4e", 0.242, 0.0454, 0.6467], ["H", "4e", 0.0072, 0.1347, 0.1792], ["H", "4e", 0.1624, 0.1437, 0.9231], ["H", "4e", 0.2284, 0.7115, 0.7473], ["H", "4e", 0.2498, 0.7429, 0.3864], ["H", "4e", 0.4137, 0.6265, 0.3785], ["H", "4e", 0.3904, 0.7277, 0.6124], ["H", "4e", 0.4524, 0.1633, 0.4053], ["H", "4e", 0.4469, 0.0649, 0.2784]], "relaxed_in": "r²SCAN+rVV10", "starting_structure": "a measured one from the Crystallography Open Database"}, "ground_state": {"method": "r²SCAN+rVV10", "program": "dft", "energy_above_hull_meV_per_atom": 186, "magnetic_order": "none"}, "notes_on_the_results": {"notes": ["The conduction band comes within 0.02 eV of its bottom at the zone-boundary point k = (0.5, 0, 0) too.", "Electrons, whose edge lies at a point near k = (0.5, 0.23, 0): 37.0 mₑ at 2° from c, 67 along b and 110 at 2° from the normal to the bc plane, with a harmonic mean of 59. Their band comes within 0.02 eV of that edge at the zone-boundary point k = (0.5, 0, 0), where the gap counts as direct. Their density-of-states mass, with all bands and valleys, is 20.9 mₑ. At the edge's own wavevector, the next band lies 0.06 eV higher. Among the states within 0.1 eV of the edge, that vertical distance falls to zero.", "Holes, whose edge lies at the zone-boundary point k = (0.5, 0, 0): 24.0 mₑ along b, 300 at 4° from the normal to the bc plane and 1600 at 4° from c, with a harmonic mean of 66. Their density-of-states mass, with all bands and valleys, is 21.4 mₑ. At the edge's own wavevector, the next band lies 0.02 eV lower. Among the states within 0.1 eV of the edge, that vertical distance falls to zero.", "The gap of these bands, 2.35 eV, is well under HSE06's with spin–orbit coupling, 4.57, so their edges may be other states than the real ones, or have other shapes.", "The interpolation failed our checks on a uniform k-mesh of 90 points, so these masses are from one of 252, with any finer points near the band edges.", "The remaining notes are on the crystal's structure and ground state.", "Its volume ends 5% smaller than in the measured structure from which it began. The calculation leaves out thermal and zero-point expansion."], "on_the_method": {"known_error": "We have no test on crystals of molecules or on bands as narrow as its electrons' and holes', whose masses depend strongly on the functional, and whose real carriers often hop as small polarons."}}, "run_times": {"this_property": ["r²SCAN+rVV10 single point with band energies, 8 runs (70 atoms, 18 k-points): from 26 s (bands at 41 k-points) to 3.4 min (bands at 320 k-points) on 16 vCPUs (Intel Xeon), summing to 15 min.", "BoltzTraP2, band interpolation and Boltzmann transport, 2 runs (70 atoms, 6 bands): 3 s (35 irreducible k-points) and 3 s (224 irreducible k-points) on 4 vCPUs (AMD EPYC).", "Together these used 4.0 vCPU-hours."]}}